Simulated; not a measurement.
{"subject": "A step of wet etching: the Si–O bond of Si(OH)F₂–OSi(OH)₃, attacked in water by HF with H₃PO₄, with 3 further water molecules", "context": "The cluster is a free molecule that stands for one site of SiO₂, with no lattice to hold it. The etchant is met in hot phosphoric acid with a fluoride. Clusters and etchants are crossed systematically, so this needn't be a workable etch, and one step's rate isn't a film's etch rate.", "cluster_smiles": "O[Si](O)(O)[O:2][Si:1](O)(F)F", "etchant_smiles": "[FH:3].OP(O)(O)=O", "numbered_atoms": "1 is the centre, 2 leaves it, and 3 or an atom like it attacks. Protons on N, O, S and halogens are free to move, so the names are of the starting forms.", "total_charge": 0, "method": {"search": "A learned potential (OrbMol-v2), with a correction for the solvent that we fitted to DFT, searched at random for the complexes, intermediates and saddles, with protons passing directly or by way of the other molecules. It kept only paths on which the named etchant breaks the named bond, though a water may bind the centre too, and which leave the cluster's other bonds whole. So an attack by another of the molecules, on another bond or on a capping group may be faster. Most of that search ran on a quicker network that we taught to copy the potential, which then refined the lowest. All structures are closed shells, so no path by way of radicals, or of the solid's own electrons and holes, was searched.", "structures_and_vibrations": "B3LYP-D4 in PySCF, in a C-PCM continuum of water with SMD's radii (but at least 2 Å for metals), then converged the lowest candidates, followed each saddle downhill to both its ends by relaxations in short steps, and gave the vibrations, by differences of its forces. Its basis is def2-SVP on H to F, and def2-TZVP on heavier atoms without the main groups' f functions, with diffuse functions on N, chalcogens and halogens. Every structure, vibration and energy here is from DFT or beyond. ", "energies": "Final energies are single points by PySCF, in the def2-TZVPD basis with density fitting, in SMD's continuum of water at 25 °C, with SMD18's radii for Br and I and at least 2 Å for each metal. Elements past Kr have def2's scalar-relativistic core potentials, and there is no other relativity, no spin–orbit coupling and no counterpoise correction. The second continuum is C-PCM, with 1.2 times the van der Waals radii (1.32 Å for H, and at least 2.4 Å for metals) and no surface tensions. The values in a vacuum are on the same structures. There most ions with two or more negative charges don't bind their last electrons, which only the basis holds in. CCSD(T) is a composite estimate of its basis limit in a vacuum, with ωB97M-V's solvation energy added: Hartree–Fock in quadruple zeta, MP2's correlation extrapolated from triple and quadruple zeta (both by PySCF), and Psi4's DLPNO-CCSD(T) less its local MP2 in triple zeta, with its normal cut-offs, but for a tight one on pairs and looser ones on triples. The bases are jun-cc-pV(n+d)Z for H, B to F and Al to Cl, cc-pwCVnZ for the d block, and aug-cc-pwCVnZ less its highest diffuse shell for the heavier p block, with core potentials from Cu on. The d block's outer cores and the heavier p block's d shells are correlated, and other cores are frozen. On 14 small reactions of ours, the local approximation was 0.014 eV (0.6% of their mean size) from canonical CCSD(T) on average, and at most 0.04 eV (3%), and bound every complex a little too weakly.", "charges_and_bond_orders": "Charges, Wiberg's bond orders (both in intrinsic atomic orbitals) and frontier levels are ωB97M-V's in SMD. Atoms are numbered by their lines in that point's own structure, and angles are in degrees.", "free_energies": "A free energy adds to each method's energy the zero-point and thermal terms of a rigid rotor and harmonic oscillator, with Grimme's free-rotor entropy for soft modes, at 1 mol/L. Each state is the lowest arrangement that was found for it, with no symmetry number or entropy of conformers, so values are for one bond. Changes of conformer and of hydrogen bonds, the moves of protons away from an intermediate's centre or within the reactants' and products' complexes, and a metal's uptake of water are all taken to be fast.", "barriers_and_rates": "The barrier is the largest rise in free energy along the path, from the separate reactants, their complex, or any intermediate that is reached before that rise's top. B3LYP-D4, with estimated thermal terms, judges which minima off the path are so reached. But where such a minimum seemed deep enough to raise the barrier, and its way in lay within about 30 kJ/mol of that top, ωB97M-V at 25 °C settles it for all methods. Every method's barrier is along the path that is lowest by ωB97M-V, which needn't be its own lowest. Rates are Eyring's, with no tunnelling or recrossing. The continuum is that of pure water at 25 °C at every temperature, which is a rough stand-in for a hot or concentrated bath, and its own entropy is counted in the energy. Bringing molecules together costs a gas's entropy here, so a barrier from the separate reactants probably grows too fast with temperature, by roughly 15 kJ/mol in 100 K, and these rates give no reliable activation energy."}, "known_errors": "These calculations missed their check against measurements, in every method. On 31 measured rates of molecules in water, ωB97M-V's barriers are 13 kJ/mol (17%) off on average, which is over a hundredfold in rate. It orders 49 of 53 clearly different pairs of molecules' rates rightly, but its differences are about as far off as the measured ones are large. Against 19 etch rates of Si, Ge and their compounds, each taken as one site's barrier, it's 27 kJ/mol (30%) off, and orders only 16 of 21 clear pairs rightly, so it doesn't predict selectivities. Its 22 activation energies are 30 kJ/mol (51%) too low on average. No molecule tested an oxidation, fluoride's attack on Si, or any bond of Si or Ge but Si–O, and nothing tested HfO₂, ZrO₂, a low-k film or any III–V compound but AlN. For Si–O bonds, ωB97M-V's barriers are 13 kJ/mol (19%) too high on average for four methylsiloxanes with H₃O⁺ and OH⁻, but 30 (30%) too low against six etch rates of silica. In our own tests, three new searches in place of the one, with an earlier and less thorough way of following them up, moved 102 barriers by 4 kJ/mol (6%) on average, 13 of them by over 10, and by at most 26. Converging and vibrating the structures again in a triple-zeta basis on every atom moved 21 smaller cases' barriers by 1.2 kJ/mol (1.4%) on average, and by at most 4. The forces leave out the grid's response. Adding it, on a finer grid, moved 34 structures' free energies by 0.3 kJ/mol on average (0.4% of a typical barrier), and by at most 3.", "separate_reactants": {"about": "The zero of every level is the cluster alone at 1 mol/L, and the etchant together with its waters at 1 mol/L, each in the continuum. That leaves out the coming together of HF and H₃PO₄ from a dilute bath, whose free energy is +3 kJ/mol by ωB97M-V at 1 mol/L, from three waters round each.", "cluster": {"centre": "Si6", "centre's_charge": 2.1, "centre's_neighbours": [{"atoms": "Si6–O5", "group": "O(Si), which leaves", "length_ang": 1.592, "bond_order": 0.76, "charge": -1.03, "hydrogen_bonds_accepted": 0}, {"atoms": "Si6–O7", "group": "OH", "length_ang": 1.607, "bond_order": 0.8, "charge": -0.91, "hydrogen_bonds_accepted": 0, "angle_from_the_leaving_atom": 111}, {"atoms": "Si6–F8", "group": "F", "length_ang": 1.597, "bond_order": 0.64, "charge": -0.58, "hydrogen_bonds_accepted": 0, "angle_from_the_leaving_atom": 110}, {"atoms": "Si6–F9", "group": "F", "length_ang": 1.595, "bond_order": 0.65, "charge": -0.57, "hydrogen_bonds_accepted": 0, "angle_from_the_leaving_atom": 109}], "highest_filled_eV": -11.676, "lowest_empty_eV": 0.455}, "etchant_with_its_waters": {"molecules": "H₃PO₄ + HF + 3 H₂O", "highest_filled_eV": -11.449}}, "mechanism": "associative: the centre takes a new group, and the bond breaks afterwards", "lowest_path_found": [{"point": "the reactants' complex", "molecules": "Si₂H₄O₅F₂ + H₃PO₄ + HF + 3 H₂O", "free_energy_at_25_C_kJ_per_mol": {"PBE0-D3(BJ)": 4.2, "r²SCAN-D4": 1.4, "LC-ωPBE-D3(BJ)": 12.7, "ωB97M-V in C-PCM": 20.4}, "energy_without_thermal_terms_by_ωB97M-V_kJ_per_mol": -55.7, "centre": "Si6", "centre's_charge": 2.07, "centre's_neighbours": [{"atoms": "Si6–O5", "group": "O(Si), which leaves", "length_ang": 1.593, "bond_order": 0.75, "charge": -1.02, "hydrogen_bonds_accepted": 0}, {"atoms": "Si6–O7", "group": "OH", "length_ang": 1.594, "bond_order": 0.84, "charge": -0.93, "hydrogen_bonds_accepted": 0, "angle_from_the_leaving_atom": 117}, {"atoms": "Si6–F8", "group": "F", "length_ang": 1.598, "bond_order": 0.64, "charge": -0.58, "hydrogen_bonds_accepted": 0, "angle_from_the_leaving_atom": 109}, {"atoms": "Si6–F9", "group": "F", "length_ang": 1.601, "bond_order": 0.63, "charge": -0.58, "hydrogen_bonds_accepted": 0, "angle_from_the_leaving_atom": 108}]}, {"point": "saddle 1", "what": "Between the two ends of its descents, Si6–F10 forms and H24 moves from F10 to O11.", "unstable_mode_per_cm": "324i", "that_mode_mostly_changes": ["F10–H24", "O11–H24", "Si6–F10"], "free_energy_at_25_C_kJ_per_mol": {"PBE0-D3(BJ)": 30.3, "r²SCAN-D4": 21.9, "LC-ωPBE-D3(BJ)": 35.2, "ωB97M-V in C-PCM": 43.2}, "energy_without_thermal_terms_by_ωB97M-V_kJ_per_mol": -38.2, "centre": "Si6", "centre's_charge": 2.03, "centre's_neighbours": [{"atoms": "Si6–O5", "group": "O(Si), which leaves", "length_ang": 1.614, "bond_order": 0.73, "charge": -1.02, "hydrogen_bonds_accepted": 0}, {"atoms": "Si6–O7", "group": "OH", "length_ang": 1.631, "bond_order": 0.74, "charge": -0.87, "hydrogen_bonds_accepted": 1, "angle_from_the_leaving_atom": 120}, {"atoms": "Si6–F8", "group": "F", "length_ang": 1.602, "bond_order": 0.64, "charge": -0.57, "hydrogen_bonds_accepted": 0, "angle_from_the_leaving_atom": 115}, {"atoms": "Si6–F9", "group": "F", "length_ang": 1.633, "bond_order": 0.58, "charge": -0.61, "hydrogen_bonds_accepted": 0, "angle_from_the_leaving_atom": 101}, {"atoms": "Si6–F10", "group": "F", "length_ang": 2.209, "bond_order": 0.21, "charge": -0.58, "hydrogen_bonds_accepted": 1, "angle_from_the_leaving_atom": 84}], "other_changing_bonds": [{"atoms": "F10–H24", "length_ang": 1.165, "bond_order": 0.38}, {"atoms": "O11–H24", "length_ang": 1.178, "bond_order": 0.44}]}, {"point": "intermediate 1", "what": "an adduct", "molecules": "Si₂H₄O₅F₃⁻ + H₃PO₄ + H₃O⁺ + 2 H₂O", "free_energy_at_25_C_kJ_per_mol": {"PBE0-D3(BJ)": -0.4, "r²SCAN-D4": -7.3, "LC-ωPBE-D3(BJ)": 2.1, "ωB97M-V in C-PCM": 13.3}, "energy_without_thermal_terms_by_ωB97M-V_kJ_per_mol": -77.9, "centre": "Si6", "centre's_charge": 2.01, "centre's_neighbours": [{"atoms": "Si6–O5", "group": "O(Si), which leaves", "length_ang": 1.659, "bond_order": 0.66, "charge": -1.02, "hydrogen_bonds_accepted": 0}, {"atoms": "Si6–O7", "group": "OH", "length_ang": 1.672, "bond_order": 0.68, "charge": -0.86, "hydrogen_bonds_accepted": 1, "angle_from_the_leaving_atom": 120}, {"atoms": "Si6–F8", "group": "F", "length_ang": 1.634, "bond_order": 0.61, "charge": -0.6, "hydrogen_bonds_accepted": 0, "angle_from_the_leaving_atom": 118}, {"atoms": "Si6–F9", "group": "F", "length_ang": 1.713, "bond_order": 0.5, "charge": -0.64, "hydrogen_bonds_accepted": 1, "angle_from_the_leaving_atom": 93}, {"atoms": "Si6–F10", "group": "F", "length_ang": 1.714, "bond_order": 0.48, "charge": -0.61, "hydrogen_bonds_accepted": 1, "angle_from_the_leaving_atom": 91}]}, {"point": "saddle 2", "what": "Between the two ends of its descents, H26 moves from O14 to O5.", "unstable_mode_per_cm": "447i", "that_mode_mostly_changes": ["O14–H26", "O5–H26"], "free_energy_at_25_C_kJ_per_mol": {"PBE0-D3(BJ)": 31.5, "r²SCAN-D4": 21.7, "LC-ωPBE-D3(BJ)": 36.1, "ωB97M-V in C-PCM": 50.7}, "energy_without_thermal_terms_by_ωB97M-V_kJ_per_mol": -42.8, "note": "By ωB97M-V, with the thermal terms, it lies under a neighbouring minimum, and so is no barrier from that side.", "centre": "Si6", "centre's_charge": 2.02, "centre's_neighbours": [{"atoms": "Si6–O5", "group": "OH(Si), which leaves", "length_ang": 1.89, "bond_order": 0.4, "charge": -0.91, "hydrogen_bonds_accepted": 0}, {"atoms": "Si6–O7", "group": "OH", "length_ang": 1.632, "bond_order": 0.78, "charge": -0.93, "hydrogen_bonds_accepted": 0, "angle_from_the_leaving_atom": 92}, {"atoms": "Si6–F8", "group": "F", "length_ang": 1.637, "bond_order": 0.58, "charge": -0.59, "hydrogen_bonds_accepted": 0, "angle_from_the_leaving_atom": 85}, {"atoms": "Si6–F9", "group": "F", "length_ang": 1.665, "bond_order": 0.55, "charge": -0.63, "hydrogen_bonds_accepted": 0, "angle_from_the_leaving_atom": 174}, {"atoms": "Si6–F10", "group": "F", "length_ang": 1.625, "bond_order": 0.6, "charge": -0.6, "hydrogen_bonds_accepted": 0, "angle_from_the_leaving_atom": 86}], "other_changing_bonds": [{"atoms": "O5–H26", "length_ang": 1.159, "bond_order": 0.45}, {"atoms": "O14–H26", "length_ang": 1.258, "bond_order": 0.37}]}, {"point": "intermediate 2", "what": "an adduct", "molecules": "Si₂H₅O₅F₃ + H₂PO₄⁻ + H₃O⁺ + 2 H₂O", "free_energy_at_25_C_kJ_per_mol": {"PBE0-D3(BJ)": 34.1, "r²SCAN-D4": 25.4, "LC-ωPBE-D3(BJ)": 39.1, "ωB97M-V in C-PCM": 51.3}, "energy_without_thermal_terms_by_ωB97M-V_kJ_per_mol": -45.3, "centre": "Si6", "centre's_charge": 2.04, "centre's_neighbours": [{"atoms": "Si6–O5", "group": "OH(Si), which leaves", "length_ang": 1.96, "bond_order": 0.35, "charge": -0.87, "hydrogen_bonds_accepted": 0}, {"atoms": "Si6–O7", "group": "OH", "length_ang": 1.623, "bond_order": 0.79, "charge": -0.92, "hydrogen_bonds_accepted": 0, "angle_from_the_leaving_atom": 91}, {"atoms": "Si6–F8", "group": "F", "length_ang": 1.629, "bond_order": 0.59, "charge": -0.58, "hydrogen_bonds_accepted": 0, "angle_from_the_leaving_atom": 83}, {"atoms": "Si6–F9", "group": "F", "length_ang": 1.654, "bond_order": 0.56, "charge": -0.62, "hydrogen_bonds_accepted": 0, "angle_from_the_leaving_atom": 174}, {"atoms": "Si6–F10", "group": "F", "length_ang": 1.619, "bond_order": 0.61, "charge": -0.59, "hydrogen_bonds_accepted": 0, "angle_from_the_leaving_atom": 85}]}, {"point": "saddle 3", "what": "Between the two ends of its descents, Si6–O5 breaks.", "unstable_mode_per_cm": "124i", "that_mode_mostly_changes": ["O5–Si6"], "free_energy_at_25_C_kJ_per_mol": {"PBE0-D3(BJ)": 35.2, "r²SCAN-D4": 26.3, "LC-ωPBE-D3(BJ)": 41.5, "ωB97M-V in C-PCM": 50.4}, "energy_without_thermal_terms_by_ωB97M-V_kJ_per_mol": -43.2, "centre": "Si6", "centre's_charge": 2.06, "centre's_neighbours": [{"atoms": "Si6–O5", "group": "OH(Si), which leaves", "length_ang": 2.19, "bond_order": 0.24, "charge": -0.88, "hydrogen_bonds_accepted": 0}, {"atoms": "Si6–O7", "group": "OH", "length_ang": 1.604, "bond_order": 0.83, "charge": -0.92, "hydrogen_bonds_accepted": 0, "angle_from_the_leaving_atom": 88}, {"atoms": "Si6–F8", "group": "F", "length_ang": 1.614, "bond_order": 0.6, "charge": -0.57, "hydrogen_bonds_accepted": 0, "angle_from_the_leaving_atom": 80}, {"atoms": "Si6–F9", "group": "F", "length_ang": 1.631, "bond_order": 0.59, "charge": -0.61, "hydrogen_bonds_accepted": 0, "angle_from_the_leaving_atom": 173}, {"atoms": "Si6–F10", "group": "F", "length_ang": 1.605, "bond_order": 0.63, "charge": -0.58, "hydrogen_bonds_accepted": 0, "angle_from_the_leaving_atom": 81}]}, {"point": "the products' complex", "molecules": "SiH₄O₄ + SiHOF₃ + H₂PO₄⁻ + H₃O⁺ + 2 H₂O", "free_energy_at_25_C_kJ_per_mol": {"PBE0-D3(BJ)": 26.1, "r²SCAN-D4": 18.9, "LC-ωPBE-D3(BJ)": 36.3, "ωB97M-V in C-PCM": 41.0}, "energy_without_thermal_terms_by_ωB97M-V_kJ_per_mol": -47.9, "centre": "Si6", "centre's_charge": 2.11, "centre's_neighbours": [{"atoms": "Si6–O5", "group": "OH(Si), which leaves", "length_ang": 2.852, "bond_order": 0.06, "charge": -0.91, "hydrogen_bonds_accepted": 0}, {"atoms": "Si6–O7", "group": "OH", "length_ang": 1.578, "bond_order": 0.87, "charge": -0.93, "hydrogen_bonds_accepted": 0}, {"atoms": "Si6–F8", "group": "F", "length_ang": 1.594, "bond_order": 0.63, "charge": -0.57, "hydrogen_bonds_accepted": 0}, {"atoms": "Si6–F9", "group": "F", "length_ang": 1.599, "bond_order": 0.64, "charge": -0.58, "hydrogen_bonds_accepted": 0}, {"atoms": "Si6–F10", "group": "F", "length_ang": 1.589, "bond_order": 0.65, "charge": -0.57, "hydrogen_bonds_accepted": 0}]}], "barrier": {"at_25_C_kJ_per_mol": {"ωB97M-V": 37.4, "PBE0-D3(BJ)": 35.6, "r²SCAN-D4": 33.6, "LC-ωPBE-D3(BJ)": 41.5, "ωB97M-V in C-PCM": 51.3}, "range_over_the_methods_kJ_per_mol": 17.7, "that_range_as_percent_of_ωB97M-V's_barrier": 47, "by_ωB97M-V_it_runs": "from the separate reactants to saddle 3", "its_parts_by_ωB97M-V_kJ_per_mol": {"energy_in_a_vacuum": -80.5, "the_continuum": 37.4, "zero_point_energy": 16.9, "thermal_enthalpy": -5.5, "minus_T_times_entropy": 69.1}, "the_same_rise_by_the_structures'_B3LYP-D4_kJ_per_mol": 29.7}, "rates": [{"celsius": 25, "barrier_by_ωB97M-V_kJ_per_mol": 37.4, "log10_of_the_rate_per_second_with_1_mol_per_L_of_etchant_with_its_parts_together": {"ωB97M-V": 6.2, "PBE0-D3(BJ)": 6.6, "r²SCAN-D4": 6.9, "LC-ωPBE-D3(BJ)": 5.5, "ωB97M-V in C-PCM": 3.8}}, {"celsius": 80, "barrier_by_ωB97M-V_kJ_per_mol": 50.0, "log10_of_the_rate_per_second_with_1_mol_per_L_of_etchant_with_its_parts_together": {"ωB97M-V": 5.5, "PBE0-D3(BJ)": 5.8, "r²SCAN-D4": 7.1, "LC-ωPBE-D3(BJ)": 4.8, "ωB97M-V in C-PCM": 3.4}}, {"celsius": 160, "barrier_by_ωB97M-V_kJ_per_mol": 68.5, "log10_of_the_rate_per_second_with_1_mol_per_L_of_etchant_with_its_parts_together": {"ωB97M-V": 4.7, "PBE0-D3(BJ)": 4.9, "r²SCAN-D4": 6.0, "LC-ωPBE-D3(BJ)": 4.2, "ωB97M-V in C-PCM": 2.9}}], "another_path": {"mechanism": "associative: the centre takes a new group, and the bond breaks afterwards", "points": ["the reactants' complex", "saddle 1", "intermediate 1", {"point": "saddle 4", "what": "Between the two ends of its descents, Si6–O5 breaks and H26 moves from O14 to O5.", "unstable_mode_per_cm": "623i", "that_mode_mostly_changes": ["O14–H26", "O5–H26"], "free_energy_at_25_C_kJ_per_mol": {"ωB97M-V": 39.7, "PBE0-D3(BJ)": 35.3, "r²SCAN-D4": 25.7, "LC-ωPBE-D3(BJ)": 41.2, "ωB97M-V in C-PCM": 54.1}, "energy_without_thermal_terms_by_ωB97M-V_kJ_per_mol": -37.8, "centre": "Si6", "centre's_charge": 2.02, "centre's_neighbours": [{"atoms": "Si6–O5", "group": "OH(Si), which leaves", "length_ang": 1.896, "bond_order": 0.41, "charge": -0.92, "hydrogen_bonds_accepted": 0}, {"atoms": "Si6–O7", "group": "OH", "length_ang": 1.627, "bond_order": 0.78, "charge": -0.93, "hydrogen_bonds_accepted": 0, "angle_from_the_leaving_atom": 93}, {"atoms": "Si6–F8", "group": "F", "length_ang": 1.636, "bond_order": 0.58, "charge": -0.59, "hydrogen_bonds_accepted": 0, "angle_from_the_leaving_atom": 86}, {"atoms": "Si6–F9", "group": "F", "length_ang": 1.67, "bond_order": 0.55, "charge": -0.63, "hydrogen_bonds_accepted": 0, "angle_from_the_leaving_atom": 174}, {"atoms": "Si6–F10", "group": "F", "length_ang": 1.628, "bond_order": 0.6, "charge": -0.6, "hydrogen_bonds_accepted": 0, "angle_from_the_leaving_atom": 86}], "other_changing_bonds": [{"atoms": "O5–H26", "length_ang": 1.183, "bond_order": 0.43}, {"atoms": "O14–H26", "length_ang": 1.244, "bond_order": 0.39}]}, "the products' complex"], "barrier_at_25_C_kJ_per_mol": {"ωB97M-V": 39.7, "r²SCAN-D4": 33.1, "LC-ωPBE-D3(BJ)": 41.2, "ωB97M-V in C-PCM": 54.1}}, "net_reaction": {"about": "That bond's reaction with the neutral reagent, between separate molecules in the continuum with no explicit water, each at 1 mol/L but for water, which is pure. Against eight measured equilibria, ωB97M-V's net reactions are 28 kJ/mol (109%) too favourable for the four in which HF replaces a borate's OH, and 6 (47%) off on average for the rest. Against the NBS tables (Wagman et al., J. Phys. Chem. Ref. Data 11, Suppl. 2, 1982), ωB97M-V in SMD hydrates a lone HF 14 kJ/mol (43%) too weakly, and a water 4 kJ/mol (16%) too strongly, which by itself makes the side with HF too high.", "smiles": "F + O[Si](O)(O)O[Si](O)(F)F >> O[Si](F)(F)F + O[Si](O)(O)O", "free_energy_at_25_C_kJ_per_mol": {"ωB97M-V": -22.5, "PBE0-D3(BJ)": -21.0, "r²SCAN-D4": -25.7, "LC-ωPBE-D3(BJ)": -18.8, "CCSD(T)": -22.6, "ωB97M-V in C-PCM": -18.9}, "energy_without_thermal_terms_by_ωB97M-V_kJ_per_mol": -11.9}, "starts_in_the_search": 10113, "series": ["Si–OSi(OH)₃, with OH or F on the centre, in which what changes is the number of F groups on the centre", "M(OH)F₂–OM(OH)₃, in which what changes is the element M", "Si(OH)F₂–OSi(OH)₃ with each etchant"], "structures_ang": {"the separate cluster": ["O -1.873 1.685 -0.777", "Si -0.954 0.345 -0.823", "O -0.607 0.201 -2.406", "O -1.655 -0.974 -0.166", "O 0.406 0.544 0.062", "Si 1.476 0.082 1.145", "O 1.828 -1.475 0.961", "F 0.938 0.383 2.619", "F 2.775 0.997 1.005", "H -2.226 1.993 0.071", "H -0.064 -0.541 -2.711", "H -2.493 -1.302 -0.526", "H 2.450 -1.937 1.546"], "the reactants' complex": ["O 1.655 1.398 -0.492", "Si 1.285 0.435 -1.758", "O 1.625 -1.116 -1.380", "O 2.079 0.983 -3.068", "O -0.288 0.559 -2.139", "Si -1.879 0.514 -2.214", "O -2.646 0.024 -0.906", "F -2.323 -0.401 -3.447", "F -2.390 1.973 -2.631", "F -0.413 -2.777 -1.674", "O -1.043 1.976 2.186", "P -0.720 0.464 2.268", "O 0.820 0.349 1.978", "O -0.982 0.052 3.770", "O -1.557 -0.427 1.413", "O 1.818 -1.896 1.264", "O -0.701 -2.879 0.685", "O -0.263 3.345 0.201", "H 1.466 1.064 0.412", "H 0.934 -1.791 -1.599", "H 3.047 1.025 -3.060", "H 0.449 2.810 -0.212", "H -0.580 -2.836 -0.626", "H -2.201 -0.108 -0.017", "H 1.209 -0.584 1.797", "H -0.474 0.543 4.441", "H 1.983 -1.676 0.317", "H 2.664 -2.180 1.643", "H -1.110 -2.021 0.970", "H 0.222 -2.801 1.017", "H -0.749 2.516 1.348", "H -0.937 3.463 -0.488"], "saddle 1": ["O -0.984 1.602 -3.400", "Si -0.006 1.081 -2.209", "O 1.456 1.781 -2.352", "O -0.640 1.547 -0.773", "O 0.117 -0.544 -2.260", "Si 0.122 -1.983 -1.531", "O 0.054 -2.065 0.097", "F 0.854 -3.155 -2.342", "F -1.406 -2.484 -1.815", "F 2.252 -1.534 -1.155", "O 2.642 0.543 -0.149", "P 2.072 0.707 1.274", "O 1.040 1.899 1.251", "O 3.199 1.218 2.258", "O 1.509 -0.566 1.824", "O -2.090 -1.460 1.463", "O -0.719 -0.540 3.359", "O -3.014 0.516 0.010", "H -0.880 1.258 -4.300", "H 2.097 1.536 -1.651", "H -1.522 1.192 -0.486", "H 0.716 -1.608 0.680", "H -2.509 -0.703 0.940", "H 2.495 -0.511 -0.654", "H 0.350 1.822 0.525", "H 3.638 2.050 2.002", "H -1.602 -1.041 2.293", "H -1.332 -1.798 0.886", "H -0.938 0.372 3.607", "H 0.151 -0.487 2.883", "H -3.585 1.153 0.471", "H -3.537 0.201 -0.747"], "intermediate 1": ["O 3.273 1.017 2.120", "Si 2.116 0.457 1.119", "O 2.598 0.457 -0.475", "O 1.779 -1.085 1.501", "O 0.854 1.456 1.270", "Si -0.266 2.239 0.329", "O -1.158 1.381 -0.795", "F -0.505 3.834 0.587", "F 0.901 2.640 -0.859", "F -1.491 1.914 1.483", "O -1.883 -2.152 1.721", "P -1.614 -2.037 0.194", "O -2.375 -0.802 -0.371", "O -2.306 -3.307 -0.436", "O -0.159 -2.069 -0.160", "O -0.240 0.715 -3.312", "O -1.336 -0.160 3.187", "O 1.171 -1.080 -2.080", "H 4.091 0.510 2.232", "H 2.476 1.319 -0.917", "H 1.079 -1.534 0.969", "H -0.782 1.298 -1.700", "H 0.549 -1.526 -1.392", "H -1.641 -1.334 2.314", "H -0.427 -0.226 3.520", "H -3.258 -3.406 -0.257", "H 0.287 1.321 -3.859", "H -0.947 0.386 -3.892", "H -1.343 0.633 2.605", "H -1.868 0.086 -0.506", "H 0.617 -0.416 -2.615", "H 1.809 -0.529 -1.526"], "saddle 2": ["O 0.113 0.251 2.479", "Si 0.711 1.262 1.322", "O 1.670 2.414 1.949", "O -0.541 1.975 0.577", "O 1.486 0.281 0.242", "Si 2.964 -0.867 0.510", "O 2.028 -2.197 0.372", "F 3.148 -0.077 1.931", "F 4.347 -1.749 0.795", "F 3.603 -0.181 -0.817", "O -2.123 -0.630 -1.983", "P -0.672 -1.225 -1.840", "O -0.555 -2.119 -0.628", "O 0.379 -0.116 -1.870", "O -0.462 -2.012 -3.196", "O -0.299 2.581 -1.973", "O -1.705 -1.431 1.518", "O -2.866 0.536 0.294", "H -0.071 0.589 3.369", "H 2.500 2.146 2.371", "H -0.452 2.309 -0.368", "H 1.088 -2.123 0.095", "H -1.069 -2.758 -3.346", "H -2.476 -0.167 -1.165", "H -1.230 -1.791 0.666", "H 0.971 0.114 -0.784", "H -0.121 1.645 -2.210", "H -1.152 2.792 -2.384", "H -2.334 -0.725 1.150", "H -1.009 -0.898 2.009", "H -2.155 1.204 0.456", "H -3.719 0.967 0.459"], "intermediate 2": ["O 0.154 0.224 2.447", "Si 0.652 1.299 1.307", "O 1.588 2.472 1.921", "O -0.651 1.959 0.609", "O 1.451 0.382 0.170", "Si 3.001 -0.792 0.423", "O 2.060 -2.107 0.285", "F 3.148 0.024 1.825", "F 4.393 -1.641 0.699", "F 3.584 -0.071 -0.903", "O -2.238 -0.728 -1.921", "P -0.740 -1.228 -1.860", "O -0.518 -2.106 -0.644", "O 0.239 -0.079 -1.968", "O -0.584 -2.057 -3.205", "O -0.607 2.525 -1.941", "O -1.636 -1.532 1.529", "O -2.927 0.415 0.395", "H 0.087 0.488 3.379", "H 2.440 2.233 2.319", "H -0.610 2.291 -0.343", "H 1.114 -2.052 0.008", "H -1.131 -2.860 -3.264", "H -2.567 -0.273 -1.092", "H -1.168 -1.839 0.640", "H 0.965 0.227 -0.751", "H -0.302 1.616 -2.172", "H 0.095 3.120 -2.245", "H -2.311 -0.847 1.210", "H -0.951 -0.984 2.013", "H -2.242 1.113 0.537", "H -3.791 0.807 0.594"], "saddle 3": ["O 0.094 0.276 2.439", "Si 0.643 1.328 1.293", "O 1.592 2.477 1.944", "O -0.698 1.988 0.668", "O 1.458 0.493 0.124", "Si 3.096 -0.919 0.468", "O 2.041 -2.107 0.241", "F 3.123 -0.095 1.856", "F 4.414 -1.823 0.791", "F 3.709 -0.131 -0.788", "O -2.271 -0.716 -1.907", "P -0.754 -1.169 -1.890", "O -0.475 -2.024 -0.665", "O 0.187 -0.002 -2.054", "O -0.628 -2.030 -3.221", "O -0.745 2.553 -1.887", "O -1.623 -1.519 1.512", "O -2.957 0.418 0.421", "H 0.648 0.057 3.205", "H 2.500 2.257 2.203", "H -0.692 2.316 -0.286", "H 1.105 -1.994 -0.075", "H -1.143 -2.855 -3.230", "H -2.589 -0.263 -1.074", "H -1.151 -1.799 0.619", "H 0.988 0.332 -0.766", "H -0.412 1.658 -2.140", "H -0.078 3.179 -2.211", "H -2.319 -0.849 1.206", "H -0.950 -0.950 1.996", "H -2.283 1.121 0.581", "H -3.828 0.794 0.627"], "the products' complex": ["O -0.049 0.528 2.371", "Si 0.765 1.670 1.472", "O 1.886 2.412 2.396", "O -0.227 2.865 0.999", "O 1.441 0.844 0.254", "Si 3.375 -1.181 0.799", "O 2.160 -2.138 0.488", "F 3.232 -0.249 2.085", "F 4.607 -2.120 1.193", "F 3.931 -0.307 -0.406", "O -1.870 -1.239 -2.413", "P -0.330 -1.122 -2.045", "O -0.057 -1.943 -0.793", "O 0.115 0.313 -1.978", "O 0.387 -1.778 -3.303", "O -1.743 2.102 -1.097", "O -1.514 -1.267 1.181", "O -3.194 -0.046 -0.365", "H -0.450 0.806 3.210", "H 2.593 1.869 2.775", "H -0.840 2.679 0.241", "H 1.315 -1.964 -0.041", "H 0.251 -2.737 -3.402", "H -2.475 -0.873 -1.711", "H -0.907 -1.610 0.418", "H 0.949 0.664 -0.595", "H -1.088 1.524 -1.565", "H -2.044 2.757 -1.744", "H -2.256 -0.768 0.696", "H -0.966 -0.578 1.684", "H -2.846 0.860 -0.574", "H -4.152 0.028 -0.232"], "saddle 4": ["O -0.143 0.510 2.453", "Si 0.859 1.457 1.532", "O 1.957 2.243 2.438", "O 0.075 2.648 0.779", "O 1.510 0.369 0.470", "Si 3.068 -0.700 0.637", "O 2.287 -2.055 0.191", "F 3.074 -0.252 2.210", "F 4.526 -1.489 0.833", "F 3.726 0.302 -0.465", "O -1.793 -1.062 -2.412", "P -0.321 -1.259 -1.885", "O -0.281 -2.160 -0.676", "O 0.342 0.098 -1.639", "O 0.435 -1.877 -3.128", "O -1.588 2.102 -1.218", "O -1.690 -1.246 1.259", "O -3.174 0.071 -0.411", "H -0.606 0.914 3.205", "H 2.595 1.711 2.937", "H -0.598 2.489 0.066", "H 1.322 -2.064 -0.010", "H 0.129 -2.757 -3.411", "H -2.431 -0.720 -1.721", "H -1.095 -1.682 0.541", "H 0.955 0.251 -0.567", "H -0.946 1.508 -1.665", "H -1.806 2.802 -1.853", "H -2.358 -0.697 0.722", "H -1.107 -0.593 1.764", "H -2.786 0.957 -0.626", "H -4.137 0.178 -0.350"]}, "run_times": ["search by a learned potential (OrbMol-v2) plus a model of solvation (32 atoms): 713 s on 32 vCPUs (AMD EPYC).", "convergence of saddles, with the descents to their ends, by B3LYP-D4 in C-PCM water, in PySCF, 4 runs (32 atoms): 949 to 1,881 s each on 16 vCPUs (AMD EPYC, Intel Xeon).", "relaxation of the lowest candidates by B3LYP-D4 in C-PCM water, in PySCF, 5 runs (32 atoms): 735 to 1,005 s each on 16 vCPUs (AMD EPYC, Intel Xeon).", "vibrations by B3LYP-D4 in C-PCM water, in PySCF, 9 runs (32 atoms): 1,099 to 2,212 s each on 32 vCPUs (AMD EPYC, Intel Xeon).", "def2-TZVPD single points in PySCF, in four functionals in SMD water, and in ωB97M-V also in C-PCM and a vacuum, 9 runs (32 atoms): 1,236 to 2,147 s each on 8 vCPUs (AMD EPYC, Intel Xeon).", "search by a learned potential (OrbMol-v2) plus a model of solvation, 2 runs (13 to 19 atoms): 153 to 689 s each on 16 vCPUs (AMD EPYC, Intel Xeon).", "relaxation of the lowest candidates by B3LYP-D4 in C-PCM water, in PySCF, 4 runs (2 to 13 atoms): 12 to 459 s each on 4 vCPUs (AMD EPYC).", "vibrations by B3LYP-D4 in C-PCM water, in PySCF, 2 runs (13 to 19 atoms): 144 to 299 s each on 16 vCPUs (AMD EPYC).", "relaxation of the lowest candidates by B3LYP-D4 in C-PCM water, in PySCF (19 atoms): 320 s on 8 vCPUs (AMD EPYC).", "search by a learned potential (OrbMol-v2) plus a model of solvation, 3 runs (2 to 9 atoms): 11 to 208 s each on 4 vCPUs (AMD EPYC).", "vibrations by B3LYP-D4 in C-PCM water, in PySCF, 3 runs (2 to 9 atoms): 7 to 62 s each on 4 vCPUs (AMD EPYC).", "def2-TZVPD single points in PySCF, in four functionals in SMD water, and in ωB97M-V also in C-PCM and a vacuum, 5 runs (2 to 19 atoms): 11 to 360 s each on 4 vCPUs (AMD EPYC, Intel Xeon)."]}